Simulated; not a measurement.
{"formula": "Mn2Fe3Ti(PO4)6", "space_group": "P1", "property": "orbital make-up of the electronic states", "method": {"name": "r²SCAN+U (U = 1.7 eV on Mn, 2.5 eV on Fe and 1.4 eV on Ti), with Löwdin's projections of the states", "program": "our DFT code", "known_error": "In our tests on eleven compounds of Cr to Ni, VASP's U, which acts on other orbitals than our DFT code's, gave the d states 1 to 9 points more of the valence edge, in one made the lowest empty state another band's, and moved the d states' centre up by up to 0.4 eV and the anion's p down by up to 0.6 in the five where those were compared, while another choice of orbitals often changes a share by 10 to 60% of itself."}, "notes": ["Our DFT code projects the states on free atoms' orbitals, made orthogonal by Löwdin's method, and our own script averages over energy, so counts and shares are approximate.", "A shell's centre is the mean energy of the middle 80% of its filled states, over all its element's atoms, and its marks are the means around their 10% and 90% points. Its count includes its share of the bonds, so a formally empty shell has one too.", "What a shell has below the lowest energy that is counted, as in the 2s bands of N, O and F, is left out, so its count can be short.", "Energies are from the valence-band top, and states are counted down to −12 eV. A shell may have gaps between its marks, so its centre is a mean and needn't be a level. Weight in a distant band can pull a mark far out, and the centre too.", "The U lowers the filled states of the shell that it acts on and raises the empty ones, so these figures depend on its size.", "The shares of the highest filled and the lowest empty state are means over any states that are degenerate with them. Those within 0.3 eV can differ, since a flatter band nearby can outweigh that state.", "The rest of the states lies in shells that aren't named, such as most elements' outer s, or in no orbital, as between the atoms. Most metals' empty p shells aren't projected on, so their neighbours' counts and shares take in part of that weight.", "The remaining notes are on the crystal's structure and ground state.", "In our tests on oxides, the gap in r²SCAN with a U missed measured ones by 0.5 eV on average, and was about as often too wide as too narrow.", "r²SCAN+U can choose the wrong magnetic order, or give one to a crystal that really has none.", "With a U, an order of the d orbitals can distort a crystal far more than it really does."], "caution": "The crystal's structure or ground state is in some doubt; see the notes after the results.", "structure": {"cell": {"a": 8.408, "b": 8.43, "c": 8.569, "alpha": 119.21, "beta": 90.99, "gamma": 118.93}, "sites": [["Mn", "1a", 0, 0, 0], ["Mn", "1a", 0.4991, 0.0021, 0.5034], ["Fe", "1a", 0.1436, 0.7007, 0.8471], ["Fe", "1a", 0.3602, 0.2922, 0.6478], ["Fe", "1a", 0.8591, 0.2967, 0.1509], ["Ti", "1a", 0.6423, 0.7075, 0.3532], ["P", "1a", 0.0422, 0.7965, 0.2465], ["P", "1a", 0.2522, 0.5049, 0.4582], ["P", "1a", 0.4506, 0.2064, 0.9605], ["P", "1a", 0.5524, 0.7898, 0.0391], ["P", "1a", 0.7526, 0.4922, 0.5414], ["P", "1a", 0.961, 0.1978, 0.7491], ["O", "1a", 0.0417, 0.8289, 0.0812], ["O", "1a", 0.0914, 0.3218, 0.2644], ["O", "1a", 0.1151, 0.1699, 0.6813], ["O", "1a", 0.1925, 0.6315, 0.613], ["O", "1a", 0.2394, 0.9711, 0.4012], ["O", "1a", 0.25, 0.0386, 0.9537], ["O", "1a", 0.3246, 0.3983, 0.509], ["O", "1a", 0.3929, 0.8141, 0.9958], ["O", "1a", 0.4123, 0.6785, 0.4319], ["O", "1a", 0.4353, 0.1662, 0.7647], ["O", "1a", 0.4979, 0.4339, 0.1166], ["O", "1a", 0.5153, 0.5707, 0.8899], ["O", "1a", 0.5728, 0.8335, 0.2388], ["O", "1a", 0.5932, 0.3185, 0.563], ["O", "1a", 0.6057, 0.1799, 0.0098], ["O", "1a", 0.6811, 0.5992, 0.4831], ["O", "1a", 0.7534, 0.9665, 0.0525], ["O", "1a", 0.76, 0.0178, 0.5938], ["O", "1a", 0.8197, 0.3762, 0.3894], ["O", "1a", 0.8816, 0.8155, 0.3162], ["O", "1a", 0.9128, 0.6824, 0.7341], ["O", "1a", 0.9539, 0.1678, 0.9169], ["O", "1a", 0.9976, 0.4186, 0.8119], ["O", "1a", 0.999, 0.5715, 0.1743]], "relaxed_in": "r²SCAN+U (U = 1.7 eV on Mn, 2.5 eV on Fe and 1.4 eV on Ti)", "starting_structure": "a calculated one from the Materials Project"}, "values": {"filled_shells": {"Mn 3d": {"electrons_per_atom": 5.0, "centre_eV": -3.06, "lower_mark_eV": -5.8, "upper_mark_eV": -0.7}, "Fe 3d": {"electrons_per_atom": 5.6, "centre_eV": -6.18, "lower_mark_eV": -8.2, "upper_mark_eV": -2.3}, "Ti 3d": {"electrons_per_atom": 1.9, "centre_eV": -4.66, "lower_mark_eV": -7.9, "upper_mark_eV": -1.7}, "P 3p": {"electrons_per_atom": 1.0, "centre_eV": -5.74, "lower_mark_eV": -7.5, "upper_mark_eV": -2.9}, "O 2p": {"electrons_per_atom": 5.1, "centre_eV": -3.54, "lower_mark_eV": -7.4, "upper_mark_eV": -1.1}}, "shares_within_0.3_eV_of_the_valence_band_top_percent": {"Mn 3d": 49, "O 2p": 45, "Fe 3d": 1, "P 3p": 1, "Ti 3d": 1, "the rest": 4}, "shares_within_0.3_eV_of_the_conduction_band_bottom_percent": {"O 2p": 47, "Mn 3d": 45, "Fe 3d": 1, "P 3p": 1, "the rest": 5}, "shares_of_the_highest_filled_state_percent": {"O 2p": 49, "Mn 3d": 46, "Fe 3d": 1, "the rest": 4}, "shares_of_the_lowest_empty_state_percent": {"Mn 3d": 49, "O 2p": 43, "P 3p": 1, "the rest": 6}, "other_spins_edge_below_the_valence_band_top_eV": 0.55, "other_spins_edge_above_the_conduction_band_bottom_eV": 2.12, "top_and_bottom_have_opposite_spins": false}, "ground_state": {"method": "r²SCAN+U", "program": "our DFT code", "energy_above_hull_meV_per_atom": 27, "magnetic_order": "ferrimagnetic", "kind_of_order_is_decided_in_this_method": false}, "notes_on_the_results": {"notes": ["The remaining notes are on the crystal's structure and ground state.", "The crystal's relaxation began in space group R3 with 36 atoms in the primitive cell, and didn't keep that symmetry.", "The magnetic order is undecided, since the lowest states are too close to rank with confidence.", "The electrons with a U may settle in several states, and this is the lowest that a search found in this cell."]}, "run_times": {"this_property": ["Our DFT code, r²SCAN+U single point with density of states (72 atoms, 75 k-points, 256-point k-mesh for the density of states, spin-polarised): 26 min on 32 vCPUs (AMD EPYC)."]}}